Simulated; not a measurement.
{"formula": "Cu2ZnSiTeSe3", "space_group": "Cm", "property": "large polarons", "method": {"name": "r²SCAN, by Fröhlich's model and Feynman's solution of it, from the band masses, the Born charges and the vibrations at Γ", "program": "dft", "known_error": "In our tests on six simple semiconductors and halides, the electrons' coupling lay within 20% of the value that follows from measurements in five (listed by Devreese, arXiv:cond-mat/0004497) and was half of it in CuCl (whose measured phonon we took from memory), and holes, edges of d or f bands and compounds of Pb, Bi or Po weren't tested."}, "notes": ["Spin–orbit coupling is left out. Where an edge is made of the levels of Te or Se, other than s levels, it can change that carrier's mass severalfold, and the other values change with the mass.", "Masses are in electron masses, at the polar phonons' energy from each band edge, and α is the Fröhlich coupling. The model leaves out short-range forces, which can trap a carrier whatever its α.", "Here k is in the reciprocal vectors of the cell that is given.", "The remaining notes are on the crystal's structure and ground state.", "r²SCAN puts Cu's and Ag's filled d levels too high, so such a compound's gap is typically 0.6 to 1.1 eV too narrow, and can close."], "caution": "Some of these results are doubtful; see the notes after them.", "structure": {"cell": {"a": 8.013, "b": 7.932, "c": 6.888, "beta": 124.97}, "sites": [["Cu", "4b", 0, 0.2351, 0], ["Zn", "2a", 0.4957, 0, 0.4789], ["Si", "2a", 0.9779, 0, 0.4797], ["Te", "2a", 0.3614, 0, 0.7488], ["Se", "2a", 0.873, 0, 0.7303], ["Se", "4b", 0.3649, 0.264, 0.2343]], "relaxed_in": "r²SCAN", "starting_structure": "a calculated one from the Open Quantum Materials Database"}, "values": {"electron_frohlich_coupling": 0.174, "electron_polaron_binding_meV": 4.9, "electron_polaron_mass_m_e": 0.13, "hole_frohlich_coupling": 0.358, "hole_polaron_binding_meV": 10, "hole_polaron_mass_m_e": 0.46, "mean_longitudinal_polar_phonon_meV": 28}, "ground_state": {"method": "r²SCAN", "program": "dft", "energy_above_hull_meV_per_atom": 30, "magnetic_order": "none"}, "notes_on_the_results": {"notes": ["ε∞ is 9.10 and ε₀ is 11.4, and 1/ε∞ − 1/ε₀, as a mean over directions, is 0.0222. The longitudinal polar modes that screen most lie between 20 and 49 meV.", "Electrons, at Γ: the conductivity mass is 0.13, and α uses ⟨√m⟩² = 0.12. Summed over the polar modes, α is 0.17, and with a mean phonon of 28 meV the length √(ħ/2mω) is 33.4 Å. The polaron is bound by 4.9 meV, and its mass is 0.13. Another valley at the zone-boundary point k = (0, 1, 0), 0.10 eV further from the gap, is left out.", "Holes, at Γ: the conductivity mass is 0.42, and α uses ⟨√m⟩² = 0.54. Summed over the polar modes, α is 0.36, and with a mean phonon of 28 meV the length √(ħ/2mω) is 15.7 Å. The polaron is bound by 10.2 meV, and its mass is 0.46. With the band's anisotropy, the coupling adds to the polaron's mass, to first order, as α = 0.58 would in a round band. By direction and band, the masses run from about 0.12 to 5.5 or more, so one mass stands for them only roughly.", "Each band within 0.12 eV of an edge is calculated out to 0.4 Å⁻¹ from it, and interpolated smoothly between the calculated directions. The conductivity mass is from the carriers' mean squared speed in those bands, by Boltzmann's weights. Their kT is set to two fifths of the phonons' energy, so that a parabolic band's current would be carried at that energy.", "For the coupling and the range of masses, a band is taken as a parabola in each direction, which understates α and the polaron's mass where it flattens further out. Where it doesn't reach the phonons' energy, the parabola is fitted where it comes nearest to that, and is rough. In the coupling, a split-off band counts by its Boltzmann factor at 300 K, or is left out if it's over 0.04 eV away and flat in some direction. A polaron's mass is the conductivity mass times the factor that Feynman's whole solution gives for the ellipsoid that best fits its band.", "With so narrow a calculated gap, ε∞ and a light band's mass can be far off, and the polarons' values with them."]}, "run_times": {"this_property": ["r²SCAN DFPT Γ-point phonons, permittivity and Born charges with their ground state (8 atoms, 245 k-points, further k-points of its own for the field's response): 2.4 min on 16 vCPUs (AMD EPYC).", "r²SCAN single point with band energies, 11 runs (8 atoms, 128 k-points): from 18 s (bands at 5 k-points) to 92 s (bands at 169 k-points) on 4 vCPUs, summing to 6.5 min.", "Together these used 64 vCPU-minutes."]}}